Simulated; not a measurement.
{"formula": "Y2Pd4GeSi3", "space_group": "P-4m2", "property": "Bader charges", "method": {"name": "r²SCAN, with Bader's analysis of the density", "program": "our DFT code", "known_error": "In our tests on over 100 crystals, our DFT code's and VASP's mean charges of an element differed by 0.01 e in the median, and by about 0.3 e at most, in perchlorates, where our DFT code's match a calculation with all the electrons."}, "notes": ["Sites are numbered by element in the order of the structure's list, and are given only where an element's atoms differ by 0.05 e or more.", "A Bader charge is not an oxidation state: in a salt it's usually smaller, and in an alloy it also counts how the atoms share the space.", "Our own script averages the atoms' charges, and gives any maximum of the density on a bond between two like atoms of a non-metal or metalloid to those atoms.", "Electrons between the atoms, as in an electride, count as an atom's unless the density has a maximum there."], "values": {"mean_charges_e": {"Y": 1.78, "Pd": -1.07, "Ge": 0.04, "Si": 0.22}, "charges_of_unlike_sites_e": {"Pd1": -0.89, "Pd2": -0.89, "Pd3": -1.24}, "mean_basin_volumes_Å3": {"Y": 15.4, "Pd": 20.2, "Ge": 16.4, "Si": 15.3}}, "structure": {"cell": {"a": 4.169, "c": 10.015}, "sites": [["Y", "2g", 0, 0.5, 0.2497], ["Pd", "1a", 0, 0, 0], ["Pd", "1b", 0.5, 0.5, 0], ["Pd", "2g", 0, 0.5, 0.6325], ["Ge", "1c", 0.5, 0.5, 0.5], ["Si", "1d", 0, 0, 0.5], ["Si", "2g", 0, 0.5, 0.8696]], "relaxed_in": "r²SCAN", "starting_structure": "a calculated one from the Alexandria database"}, "ground_state": {"method": "r²SCAN", "program": "our DFT code", "energy_above_hull_meV_per_atom": 59, "magnetic_order": "none"}, "run_times": {"this_property": ["Our DFT code, r²SCAN single point with Bader charges (10 atoms, 486 k-points): 32 s on 4 vCPUs (AMD EPYC)."]}}